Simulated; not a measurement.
{"formula": "HfCo", "space_group": "Pm-3m", "property": "relaxed structure and ground state", "method": {"name": "PBE+D3", "program": "dft", "in_general": "The crystal is relaxed with density functional theory in a plane-wave PAW code, using PBE+D3, with spin. That is PBE, a GGA functional, with the D3(BJ) correction for dispersion forces. DFT starts from a learned potential's guess (PET-MAD or PET-OMat) where that lies near the starting structure, and from the starting structure too where the guess goes far. A few collinear magnetic orders are tried wherever a moment survives, and the relaxation keeps the starting symmetry unless such an order lowers it. All this is at 0 K, for perfectly ordered crystals, without zero-point energy, spin–orbit coupling or a Hubbard U."}, "values": {"volume_Å3_per_atom": 15.39, "density_g_per_cm3": 12.81, "formation_energy_eV_per_atom": -0.394, "band_gap_eV": 0.0, "magnetic_order": "antiferromagnetic", "net_spin_moment_μB_per_formula_unit": 0.0, "largest_atomic_spin_moment_μB": 0.9}, "structure": {"cell": {"a": 3.134}, "sites": [["Hf", "1a", 0, 0, 0], ["Co", "1b", 0.5, 0.5, 0.5]], "relaxed_in": "PBE+D3", "starting_structure": "a measured one from the Crystallography Open Database", "before_relaxation": {"space_group": "Pm-3m", "cell": {"a": 3.164}, "sites": [["Hf", "1a", 0, 0, 0], ["Co", "1b", 0.5, 0.5, 0.5]]}}, "measured": ["Measured at an unlisted temperature: a = 3.164 Å (Journal of the Less-Common Metals 64, 277, 1979; COD 1525530). The relaxed volume is 2.8% smaller."], "notes_on_the_results": {"notes": ["Relaxed HfCo: space group Pm-3m, 2 atoms in the primitive cell, 15.39 Å³ per atom, 12.81 g/cm³", "Neighbours: Hf has 8 Co at 2.71 Å and 6 Hf at 3.13 Å. Co has 8 Hf at 2.71 Å and 6 Co at 3.13 Å.", "Formation energy: −0.394 eV per atom, from hcp Hf (space group P6_3/mmc) and ferromagnetic hcp Co (space group P6_3/mmc).", "Magnetism: undecided, since the lowest states are too close to rank with confidence. One has a net moment of 0.9 μB per formula unit, and the results here are for another, which is antiferromagnetic, with no net moment. Spins are opposed in 1/6 of the Co–Co pairs at 3.13 Å and in 1/3 at 4.43 Å. The spins form (100) layers 3.1 Å apart, two up and two down. The moments within atomic spheres, whose radii are about 0.4 of each atom's shortest bond and so grow with it, are Hf ±0.06 and 0.00; Co ±0.90 μB.", "This is the lowest state found from seven collinear starts. On the structure relaxed from parallel spins, rougher runs with fewer k-points give the states these energies in meV per Co, by the share of Co–Co pairs that are opposed: parallel, 0; this order (1/6 at 3.14 Å), +7.8; all at 3.14 Å (0.6 μB on Co), +15.6; half at 3.14 Å (0.5 μB on Co), +20. With each relaxed and with the full k-points, this state lies 0.6 meV per Co below parallel spins. The list leaves out further states, from +25 up.", "This order strains the crystal by up to 1.8%, which is averaged out in the structure above.", "Band gap (PBE+D3): none, so it is a metal. The density of states at the Fermi level, averaged over about 0.1 eV, is 0.63 per eV per atom."]}, "run_times": {"this_calculation": ["PBE+D3 single point, 10 runs: from 2 s (2 atoms, 2,048 k-points, light settings) to 51 s (8 atoms, 512 k-points, spin-polarised, light settings) on 4 vCPUs, summing to 2.5 min.", "PBE+D3 relaxation, 5 runs (spin-polarised): from 8 s (4 atoms, 9×9×9 k-mesh, 4 steps) to 53 s (8 atoms, 288 k-points, 6 steps) on 4 vCPUs, summing to 2.4 min.", "PBE+D3 relaxation (8 atoms, 1,728 k-points, spin-polarised, 4 steps): 2.0 min on 16 vCPUs (Intel Xeon).", "PBE+D3 single point with band energies (8 atoms, 1,728 k-points, bands at 198 k-points, spin-polarised): 37 s on 16 vCPUs (Intel Xeon).", "s-dftd3, D3 dispersion energies at several volumes (2 atoms): 1 s on 4 vCPUs (AMD EPYC).", "Together these used 62 vCPU-minutes."]}}